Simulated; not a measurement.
{"formula": "CuCdF4", "space_group": "I4/mcm", "property": "orbital make-up of the electronic states", "method": {"name": "r²SCAN+U (U = 3 eV on Cu), with Löwdin's projections of the states", "program": "our DFT code", "known_error": "In our tests on eleven compounds of Cr to Ni, VASP's U, which acts on other orbitals than our DFT code's, gave the d states 1 to 9 points more of the valence edge, in one made the lowest empty state another band's, and moved the d states' centre up by up to 0.4 eV and the anion's p down by up to 0.6 in the five where those were compared, while another choice of orbitals often changes a share by 10 to 60% of itself."}, "notes": ["Our DFT code projects the states on free atoms' orbitals, made orthogonal by Löwdin's method, and our own script averages over energy, so counts and shares are approximate.", "A shell's centre is the mean energy of the middle 80% of its filled states, over all its element's atoms, and its marks are the means around their 10% and 90% points. Its count includes its share of the bonds, so a formally empty shell has one too.", "What a shell has below the lowest energy that is counted, as in the 2s bands of N, O and F, is left out, so its count can be short.", "In our tests against measurement (in arXiv:1505.05245 and arXiv:2007.11150), r²SCAN put the d states of Zn and Cd 1.6 to 3.2 eV too high.", "Energies are from the valence-band top, and states are counted down to −12 eV, or −17 for Cd 4d. A shell may have gaps between its marks, so its centre is a mean and needn't be a level. Weight in a distant band can pull a mark far out, and the centre too.", "The U lowers the filled states of the shell that it acts on and raises the empty ones, so these figures depend on its size.", "The shares of the highest filled and the lowest empty state are means over any states that are degenerate with them. Those within 0.3 eV can differ, since a flatter band nearby can outweigh that state.", "The rest of the states lies in shells that aren't named, such as most elements' outer s, or in no orbital, as between the atoms. Most metals' empty p shells aren't projected on, so their neighbours' counts and shares take in part of that weight.", "The remaining notes are on the crystal's structure and ground state.", "In our tests on five chlorides and bromides, the gap in r²SCAN with a U was up to 1.5 eV too narrow. We have tested no fluoride, whose gap may be several eV too narrow.", "r²SCAN+U can choose the wrong magnetic order, or give one to a crystal that really has none."], "caution": "The crystal's structure or ground state is in some doubt; see the notes after the results.", "structure": {"cell": {"a": 5.326, "c": 10.295}, "sites": [["Cu", "4d", 0, 0.5, 0], ["Cd", "4a", 0, 0, 0.25], ["F", "16l", 0.1828, 0.6828, 0.1274]], "relaxed_in": "r²SCAN+U (U = 3 eV on Cu)", "starting_structure": "a measured one from the Crystallography Open Database"}, "values": {"filled_shells": {"Cu 3d": {"electrons_per_atom": 9.1, "centre_eV": -2.25, "lower_mark_eV": -4.6, "upper_mark_eV": -0.5}, "Cd 4d": {"electrons_per_atom": 10.0, "centre_eV": -4.96, "lower_mark_eV": -5.7, "upper_mark_eV": -2.5}, "F 2p": {"electrons_per_atom": 5.7, "centre_eV": -2.33, "lower_mark_eV": -4.8, "upper_mark_eV": -0.7}}, "shares_within_0.3_eV_of_the_valence_band_top_percent": {"F 2p": 59, "Cu 3d": 36, "Cd 4d": 2, "the rest": 2}, "shares_within_0.3_eV_of_the_conduction_band_bottom_percent": {"Cu 3d": 76, "F 2p": 20, "the rest": 4}, "shares_of_the_highest_filled_state_percent": {"F 2p": 69, "Cu 3d": 26, "Cd 4d": 3, "the rest": 1}, "shares_of_the_lowest_empty_state_percent": {"Cu 3d": 76, "F 2p": 19, "the rest": 5}}, "ground_state": {"method": "r²SCAN+U", "program": "our DFT code", "energy_above_hull_meV_per_atom": 0, "magnetic_order": "antiferromagnetic"}, "notes_on_the_results": {"notes": ["The remaining notes are on the crystal's structure and ground state.", "The electrons with a U may settle in several states, and this is the lowest that a search found in this cell."]}, "run_times": {"this_property": ["Our DFT code, r²SCAN+U single point with density of states (24 atoms, 75 k-points, 726-point k-mesh for the density of states, spin-polarised): 31 s on 16 vCPUs (AMD EPYC)."]}}